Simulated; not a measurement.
{"material": "amorphous B₃₉H₃₇N₂₄ at 2.572 g/cm³", "family": "covalent amorphous films", "design": {"base": "B", "second": "H", "second_percent": 37, "third": "N", "third_percent": 24, "fourth": null, "fourth_percent": 0, "packing": 103}, "nominal_atomic_percent": {"B": 39.0, "H": 37.0, "N": 24.0}, "method": "One cell of this glass, which learned potentials quenched from the melt and DFT then relaxed. One cell's values scatter about the glass's. Springs hindered gas molecules from forming while it was hot, and where there is Si they also hinder any O from bonding to C or H. The density is an input. So fast a quench leaves far more dangling bonds than a real film has, and the composition may really crystallise or unmix. VASP then calculated the cells in r²SCAN+rVV10 at one k-point, without spin. A cell counts as relaxed if no force is over 0.15 eV/Å. A learned potential proposes how the ions follow a strain or a field, and directions in which it slides are pinned. That can leave one cell's modulus a fifth too high. The moduli are Voigt's averages, an upper bound. Neighbours are counted within 0.4 Å of the sum of their covalent radii but not across four-membered rings, and their means are over the atoms other than hydrogen. The mean bond length averages each kind of bond's median, and leaves out bonds to hydrogen. The formation energy is from the elements' crystals and molecules, whose runs had their own cutoff and k-meshes, with no correction. The electrons' responses are plain r²SCAN's. The spectrum is of independent electrons on a finer mesh, with the empty bands raised by HSE06's shift. The index is at 633 nm, from ε∞ in a finite field, with that spectrum's dispersion. A defect's absorption can pull a cell's index below √ε∞.", "check_against_measurements": {"summary": "Against measurements on deposited films, at their measured densities, this method's mean error, and its root-mean-square error in a change, were: Young's modulus 15% high and 31% (9 cases, and 4 with no value); index 31% high and 76% (10 cases, and 7 with no value); dielectric constant κ 4% low and 23% (13 cases, and 1 with no value). Over amorphous materials of all sorts, they were 1% high and 2% for 50 bond lengths, and 1% high and 13% for 53 coordination numbers. The index did no better than predicting no change. No formation energy or thermal conductivity was compared.", "properties": {"Young's modulus": {"bar": "missed, with an error in a change of 31%, against a bar of 22% and 143% for predicting no change", "least_change_taken_as_resolved": "37%"}, "dielectric constant κ": {"bar": "missed, with an error in a change of 23%, against a bar of 15% and 40% for predicting no change", "least_change_taken_as_resolved": "27%"}, "mean bond length": {"bar": "missed, with an error in a change of 2.7% among films, against a bar of 2% and 22% for predicting no change", "least_change_taken_as_resolved": "4%"}, "mean coordination number": {"bar": "missed, with an error in a change of 13% (15% among films), against a bar of 10% and 69% for predicting no change", "least_change_taken_as_resolved": "17%"}}, "failed": {"refractive index": "an error in a change of 76%, against a bar of 3.5% and 18% for predicting no change"}}, "atoms_in_the_cell": {"B": 52, "H": 50, "N": 32}, "density_g_per_cm3": 2.572, "youngs_modulus_gpa": 417.118, "mean_coordination": 4.369, "mean_bond_length_angstrom": 1.596, "formation_energy_ev_per_atom": -0.296, "pressure_gpa": 30.242, "bulk_modulus_gpa": 262.95, "shear_modulus_gpa": 168.79, "failures": [], "structure_from_the_learned_potential": {"cubic_cell_side_angstrom": 8.814, "positions_angstrom": {"B": [[5.954, 3.359, 4.905], [0.239, 1.056, 8.427], [8.196, 7.735, 0.521], [8.67, 3.472, 0.849], [6.027, 1.26, 3.527], [0.391, 0.459, 6.855], [0.894, 7.251, 4.492], [6.34, 1.119, 5.977], [2.456, 1.752, 5.111], [0.724, 0.475, 2.903], [6.119, 5.533, 6.251], [1.914, 1.098, 6.552], [2.779, 7.071, 6.46], [4.479, 5.478, 1.113], [0.688, 1.011, 5.333], [7.311, 5.544, 1.412], [5.846, 3.34, 7.456], [0.338, 0.298, 1.2], [5.283, 5.587, 8.329], [1.773, 0.497, 0.445], [3.74, 4.203, 6.69], [3.264, 6.827, 3.936], [1.607, 8.369, 1.802], [2.577, 4.075, 7.984], [0.306, 4.847, 3.141], [0.869, 2.37, 4.442], [3.264, 7.352, 2.383], [4.915, 1.096, 8.142], [2.298, 3.207, 4.356], [2.774, 1.895, 1.118], [1.238, 3.079, 7.509], [6.949, 3.455, 2.656], [0.286, 3.899, 6.256], [5.622, 7.673, 4.735], [1.168, 4.816, 7.441], [4.042, 0.994, 1.697], [3.468, 3.108, 5.472], [4.479, 7.698, 0.277], [0.053, 7.612, 6.952], [1.657, 6.787, 2.08], [2.193, 4.586, 0.922], [7.495, 1.212, 1.591], [1.722, 2.654, 2.156], [6.557, 5.572, 3.693], [0.497, 5.739, 8.62], [2.677, 4.647, 5.172], [3.629, 3.14, 0.306], [6.717, 7.788, 2.557], [2.6, 5.428, 6.739], [1.121, 5.283, 5.849], [0.856, 4.1, 4.574], [6.158, 7.777, 7.124]], "H": [[4.112, 2.174, 3.374], [7.636, 4.773, 8.369], [2.652, 3.11, 3.151], [4.689, 3.389, 4.573], [7.498, 4.518, 5.151], [5.513, 5.53, 3.137], [2.115, 2.154, 7.26], [5.601, 7.523, 2.302], [4.787, 2.383, 6.182], [5.199, 2.728, 2.362], [8.153, 6.214, 5.638], [3.944, 1.02, 7.516], [5.812, 0.23, 0.98], [4.545, 7.281, 4.159], [7.124, 5.653, 6.905], [7.65, 2.348, 4.396], [3.393, 0.298, 3.501], [6.421, 7.087, 0.233], [5.825, 3.804, 2.477], [7.6, 7.259, 4.487], [4.414, 5.15, 4.097], [8.685, 6.777, 2.691], [8.675, 2.271, 2.675], [8.164, 8.776, 4.286], [3.642, 7.844, 6.639], [4.572, 0.65, 5.019], [7.357, 7.729, 6.786], [2.321, 6.56, 0.208], [6.929, 0.649, 7.789], [2.509, 8.446, 4.952], [3.109, 5.009, 3.215], [2.786, 0.486, 6.974], [7.473, 1.071, 5.686], [7.972, 3.695, 6.413], [1.201, 8.367, 6.954], [1.996, 7.405, 7.268], [3.825, 3.863, 2.315], [5.988, 4.094, 0.82], [6.937, 3.485, 7.858], [2.367, 1.561, 0.003], [4.082, 5.613, 8.627], [1.941, 0.264, 2.814], [8.146, 2.716, 7.932], [5.698, 2.55, 0.52], [3.063, 0.989, 4.47], [3.58, 7.68, 8.338], [2.231, 8.508, 8.548], [4.754, 8.435, 2.917], [0.758, 2.764, 6.329], [4.523, 6.92, 6.272]], "N": [[3.802, 8.713, 2.673], [8.762, 7.045, 8.253], [1.71, 5.996, 0.805], [5.54, 6.962, 6.018], [7.884, 0.398, 0.418], [7.584, 4.854, 2.788], [5.045, 2.62, 8.554], [7.555, 2.671, 1.537], [0.752, 1.938, 3.029], [8.204, 4.864, 0.392], [4.825, 1.849, 2.726], [6.768, 7.098, 3.942], [3.414, 5.375, 4.111], [5.545, 0.43, 4.793], [6.893, 0.473, 2.65], [6.767, 2.585, 3.921], [2.367, 7.439, 4.943], [0.713, 6.367, 3.178], [5.692, 7.048, 8.34], [3.654, 4.291, 1.416], [5.918, 5.098, 0.821], [4.168, 6.807, 1.428], [5.84, 2.541, 6.155], [0.205, 2.585, 8.455], [5.179, 4.686, 7.114], [1.071, 3.92, 1.765], [6.515, 4.772, 4.999], [7.543, 7.019, 1.566], [6.057, 0.469, 7.291], [0.278, 6.59, 5.728], [4.874, 0.326, 0.617], [0.365, 8.696, 4.259]]}}, "structure_relaxed_by_dft": {"cubic_cell_side_angstrom": 8.814, "positions_angstrom": {"B": [[5.896, 3.341, 4.915], [0.278, 1.013, 8.442], [8.184, 7.705, 0.52], [8.649, 3.448, 0.865], [6.02, 1.254, 3.538], [0.375, 0.435, 6.865], [0.858, 7.25, 4.46], [6.337, 1.105, 5.984], [2.501, 1.758, 5.131], [0.74, 0.497, 2.903], [6.112, 5.527, 6.245], [1.906, 1.098, 6.547], [2.75, 7.094, 6.426], [4.466, 5.487, 1.116], [0.586, 0.97, 5.336], [7.308, 5.521, 1.434], [5.872, 3.328, 7.466], [0.415, 0.221, 1.247], [5.329, 5.587, 8.353], [1.837, 0.49, 0.449], [3.785, 4.221, 6.731], [3.242, 6.843, 3.922], [1.722, 8.393, 1.824], [2.595, 4.084, 7.979], [0.31, 4.837, 3.125], [0.893, 2.358, 4.481], [3.25, 7.394, 2.364], [4.934, 1.104, 8.141], [2.307, 3.22, 4.352], [2.786, 1.929, 1.127], [1.168, 3.054, 7.472], [6.939, 3.445, 2.682], [0.266, 3.89, 6.176], [5.597, 7.663, 4.744], [1.178, 4.802, 7.439], [4.038, 1.023, 1.698], [3.492, 3.131, 5.513], [4.489, 7.691, 0.257], [0.033, 7.598, 6.929], [1.592, 6.803, 2.049], [2.184, 4.591, 0.914], [7.468, 1.19, 1.606], [1.673, 2.647, 2.14], [6.55, 5.565, 3.702], [0.465, 5.72, 8.597], [2.679, 4.662, 5.162], [3.637, 3.158, 0.297], [6.715, 7.77, 2.577], [2.607, 5.44, 6.716], [1.129, 5.3, 5.854], [0.896, 4.14, 4.574], [6.154, 7.76, 7.116]], "H": [[4.114, 2.163, 3.354], [7.622, 4.726, 8.39], [2.729, 3.158, 3.213], [4.647, 3.379, 4.546], [7.433, 4.485, 5.148], [5.515, 5.557, 3.114], [2.132, 2.257, 7.274], [5.62, 7.488, 2.272], [4.798, 2.327, 6.243], [5.211, 2.737, 2.358], [8.146, 6.185, 5.615], [3.978, 1.049, 7.476], [5.799, 0.25, 0.99], [4.528, 7.291, 4.119], [7.135, 5.671, 6.862], [7.618, 2.351, 4.445], [3.551, 0.28, 3.567], [6.46, 7.112, 0.25], [5.809, 3.81, 2.494], [7.581, 7.272, 4.516], [4.43, 5.183, 4.055], [8.644, 6.759, 2.601], [8.639, 2.286, 2.732], [8.115, 8.777, 4.165], [3.618, 7.87, 6.6], [4.557, 0.648, 5.044], [7.325, 7.717, 6.705], [2.308, 6.564, 0.186], [6.967, 0.608, 7.798], [2.461, 8.472, 4.92], [3.092, 5.023, 3.205], [2.763, 0.518, 7.054], [7.467, 1.056, 5.683], [7.944, 3.824, 6.409], [1.244, 8.372, 6.939], [1.987, 7.418, 7.269], [3.841, 3.903, 2.325], [5.967, 4.101, 0.833], [6.976, 3.468, 7.83], [2.382, 1.57, 0.009], [4.092, 5.587, 8.613], [1.964, 0.27, 2.908], [8.099, 2.674, 7.975], [5.745, 2.546, 0.534], [3.058, 1.049, 4.401], [3.628, 7.639, 8.279], [2.289, 8.525, 8.524], [4.815, 8.392, 2.8], [0.627, 2.706, 6.343], [4.479, 6.896, 6.283]], "N": [[3.845, 8.721, 2.683], [8.71, 7.015, 8.219], [1.697, 6.013, 0.794], [5.489, 6.94, 6.025], [7.936, 0.363, 0.473], [7.577, 4.834, 2.81], [5.084, 2.617, 8.569], [7.54, 2.647, 1.564], [0.736, 1.961, 3.05], [8.195, 4.839, 0.407], [4.844, 1.852, 2.72], [6.757, 7.084, 3.968], [3.427, 5.39, 4.087], [5.529, 0.419, 4.813], [6.9, 0.456, 2.68], [6.748, 2.584, 3.944], [2.334, 7.461, 4.917], [0.706, 6.363, 3.149], [5.733, 7.049, 8.357], [3.651, 4.297, 1.415], [5.912, 5.104, 0.849], [4.135, 6.816, 1.417], [5.826, 2.523, 6.167], [0.179, 2.557, 8.468], [5.22, 4.682, 7.146], [1.071, 3.933, 1.785], [6.453, 4.758, 4.994], [7.572, 6.998, 1.608], [6.079, 0.464, 7.309], [0.259, 6.586, 5.706], [4.861, 0.323, 0.606], [0.321, 8.688, 4.225]]}}, "run_times": ["melt and quenches on learned NEPs in LAMMPS, and an anneal on PET-MAD-S 1.6, 6 runs (134 to 138 atoms): 5,351 to 5,568 s each on 4 vCPUs (Intel Xeon).", "r²SCAN+rVV10 relaxation in VASP, 6 runs (134 to 138 atoms): 456 to 1,006 s each on 16 vCPUs (AMD EPYC, Intel Xeon).", "r²SCAN response to a field in VASP, 4 runs (134 to 138 atoms): 440 to 648 s each on 16 vCPUs (AMD EPYC, Intel Xeon).", "r²SCAN+rVV10 force constants in VASP, 4 runs (134 to 138 atoms): 683 to 811 s each on 16 vCPUs (AMD EPYC, Intel Xeon).", "r²SCAN+rVV10 elastic constants in VASP, 6 runs (134 to 138 atoms): 598 to 942 s each on 16 vCPUs (AMD EPYC, Intel Xeon).", "HSE06 levels in VASP, 4 runs (134 to 138 atoms): 65 to 89 s each on 16 vCPUs (AMD EPYC, Intel Xeon).", "r²SCAN optical spectrum in VASP, 4 runs (134 to 138 atoms): 219 to 504 s each on 16 vCPUs (AMD EPYC, Intel Xeon)."]}